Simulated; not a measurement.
{"formula": "MnRh2Pt", "space_group": "I-4m2", "property": "magnetic ground state among collinear orders", "method": {"name": "r²SCAN", "program": "dft", "known_error": "On metals of V to Ni other than oxides and halides in our tests, it told rightly whether a magnet has a net moment or is an antiferromagnet in 82 of 96, made strong magnets' net moments 14% too large on average, and gave moments to 13 of 22 that have no magnetic order. Its competing phases and elements may have used any of our builds. Put on one zero, their energies agreed within 0.13 meV per atom in nine of ten, but about one magnetic run in fifty ended in another state."}, "notes": ["The moments are spins alone, and a site's is that within a sphere whose radius is about 0.4 of its atom's shortest bond.", "A label such as Rh1 counts that element's sites, in the structure's order.", "The values with spin–orbit coupling rest on a further run, with no atom moved and the spins started along c. All the others leave it out.", "Plain r²SCAN's moments in the antiferromagnetic metals that we tested were about right where the measured ones are large, but 1 to 2 μB too high where those are about 2 μB or less. Plain r²SCAN also gives moments, small or large, to many metals that have no magnetic order."], "caution": "Some of these results are doubtful; see the notes after them.", "structure": {"cell": {"a": 3.838, "c": 7.706}, "sites": [["Mn", "2a", 0, 0, 0], ["Rh", "2b", 0, 0, 0.5], ["Rh", "2c", 0, 0.5, 0.25], ["Pt", "2d", 0, 0.5, 0.75]], "relaxed_in": "r²SCAN", "starting_structure": "a calculated one from the Alexandria database"}, "values": {"magnetic_order": "antiferromagnetic", "kind_of_order_is_decided_in_this_method": true, "net_moment_μB_per_formula_unit": 0.0, "site_moments_μB": {"Mn": [3.89, -3.89], "Rh1": [0.43, -0.43]}, "with_spin_orbit": {"sizes_of_spin_moments_μB": {"Mn": 3.88, "Rh": {"from": 0.0, "to": 0.41}}}, "without_it_on_the_same_k_points": {"sizes_of_spin_moments_μB": {"Mn": 3.89, "Rh": {"from": 0.0, "to": 0.43}}}, "list_of_orders": [{"order": "the ground state's order (spins opposed in none of the Mn–Mn pairs at 3.86 Å and all at 4.70 Å)", "energy_meV_per_magnetic_atom": -190}, {"order": "spins opposed in all of the Mn–Mn pairs at 3.86 Å and half at 4.70 Å", "energy_meV_per_magnetic_atom": -106}, {"order": "spins opposed in half of the Mn–Mn pairs at 3.86 Å and 3/4 at 4.70 Å", "energy_meV_per_magnetic_atom": -92}, {"order": "spins opposed in half of the Mn–Mn pairs at 3.86 Å and half at 4.70 Å", "energy_meV_per_magnetic_atom": -88}, {"order": "parallel spins", "energy_meV_per_magnetic_atom": 0}]}, "ground_state": {"method": "r²SCAN", "program": "dft", "energy_above_hull_meV_per_atom": 50}, "notes_on_the_results": {"notes": ["By their coarse meshes of k-points, the list's energies can be several meV off.", "Spins are parallel out to 3.84 Å, and opposed in all of the Mn–Mn pairs at 4.71 Å and in none at 5.43 Å. The spins form alternating (001) layers, 3.9 Å apart.", "This is the lowest state found from five collinear starts. The list's distances and energies, per Mn, are from rougher runs with fewer k-points, on the structure relaxed from parallel spins. With the two compared states relaxed and with the full k-points, this state lies 192 meV per Mn below parallel spins."]}}